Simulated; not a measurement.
{"material": "amorphous SiO₂/largely crystalline HfO₂ with an oxide layer of 75% Li and 25% Na", "family": "dipole layers between amorphous silica and largely crystalline hafnia", "design": {"dopant": "Li", "codopant": "Na", "share": 25}, "added_cations_1e14_per_cm2": {"Li": 5.44, "Na": 1.81}, "method": "Learned potentials made this structure. NEP89 quenched the two films, and PET-MAD relaxed them, and then, with every mass set to 25 u, melted the middle of the stack at 5000 K, held it at 3200 K for 4.5 ps, cooled it to 1400 K in 9 ps and then to 100 K, and relaxed it. r²SCAN at 500 eV (PAW, Γ point, dipole correction) then relaxed it for up to 12 steps, towards 0.12 eV/Å. Atoms tagged 0 stayed where the potentials put them, and those tagged 2 moved as one body. The undoped stacks' and crystalline oxides' values were calculated beforehand in the DFT code, with the same PAW files. A threshold shift is the vacuum step of a blank, which is the same stack with a layer of HfO₂, less this stack's.", "check_against_measurements": "This method missed its check: for six elements, differences between mean shifts were 0.32 V off, where 0.25 was allowed and predicting no change gives 0.44. That supports a large change's direction, and not its size. The other quantities are unchecked. No measured shift was compared for Li. No measured shift was compared for Na.", "limits": "There is no silicon channel, gate metal or fixed charge, and the layer was put at the interface by hand. The potentials have no explicit long-range electrostatics. PET-MAD's energies favour large dipoles more than r²SCAN's do, so it probably exaggerates differences between layers. The slab's free faces can set its gap. The melt's height is fixed by an assumed volume for each oxide, which the added thickness mostly repeats.", "note": "This is one small glass. Its step scatters from glass to glass by 0.6 to 1.2 V, depending on the layer, so only the mean of many is a prediction. A state's shares are as the DFT code divides it among the atoms, and another division would give other shares.", "zero_of_the_shifts": "The blank only adds HfO₂ to HfO₂, which should shift nothing, yet its vacuum step lies 0.26 ± 0.05 V from that of the stack with no layer, for an unknown cause. So the zero of these shifts is unsure by about that much, and those from the blank were mostly more negative than the measured ones.", "threshold_shift_of_all_cells_V": {"mean": -1.028, "standard_error": 0.078, "cells": 127, "mean_from_the_stack_with_no_layer": -0.762}, "r2SCAN": {"vacuum_step_hafnia_less_silica_eV": -1.599, "slab_gap_eV": 2.96, "highest_filled_state_shares": {"O": 0.93, "Si": 0.04, "Hf": 0.0, "Li": 0.01, "Na": 0.01}, "lowest_empty_state_shares": {"O": 0.4, "Si": 0.0, "Hf": 0.6, "Li": 0.0, "Na": 0.0}, "threshold_shift_V": 0.079, "largest_force_left_eV_per_angstrom": 0.114, "dopants": {"Li": {"effective_coordination_number": 3.21, "oxygen_bond_angstrom": 1.955, "share_of_its_oxygens_on_Si": 0.87, "share_of_its_oxygens_on_Hf": 0.27}, "Na": {"effective_coordination_number": 4.55, "oxygen_bond_angstrom": 2.388, "share_of_its_oxygens_on_Si": 1.0, "share_of_its_oxygens_on_Hf": 0.0}}, "Si_O_Si_bridges": 42, "oxygens_on_one_Si": 12, "O_O_bonds": 0}, "structure_from_the_learned_potentials": {"cell_angstrom": [10.5, 10.5, 28.0], "elements": "O Si O Si O O O Si O O Si Si O O Si Si O Si O Si O O O O O O Si O O Si Si O Si O O O O O O O O O Si O Si Si Si Si O O O O O O O O Si Si O O O O Si Si O O Si O O O O Si O O Hf O Hf O O O O O O O Hf Hf O Hf O O O O O O O O O O O Hf O Hf O O O Hf Hf O Hf O Hf O O O O Hf O O O O O Hf Hf Hf O Hf O Hf O O O O O Hf Hf O Hf Hf Hf O Hf O Hf O O Li Li Li Li Na O O Li O Li Na", "tags": "100110101110011100010110001110011100100000011001011110001000101100111110121121111111111222122111222222212111222122212121222111112221211222211122111111111111", "positions_angstrom": [[6.05, 0.921, 11.877], [8.084, 5.656, 6.788], [2.458, 1.23, 7.985], [2.144, 0.383, 11.929], [4.266, 6.26, 10.147], [4.621, 7.228, 5.694], [2.294, 3.077, 10.052], [8.967, 0.831, 7.373], [4.323, 7.041, 12.62], [5.13, 9.62, 13.502], [2.032, 3.331, 11.677], [7.81, 8.662, 6.99], [7.625, 8.585, 8.623], [8.233, 6.975, 10.594], [3.32, 6.27, 11.493], [7.808, 8.536, 10.214], [8.011, 5.58, 8.417], [2.859, 3.557, 5.956], [8.404, 7.239, 6.462], [8.218, 8.626, 13.84], [5.014, 1.647, 7.431], [9.828, 8.604, 13.423], [8.408, 2.138, 11.404], [6.356, 9.006, 6.358], [0.539, 3.223, 8.153], [4.599, 8.04, 8.157], [6.833, 2.281, 11.349], [9.195, 4.561, 10.528], [6.914, 7.612, 13.409], [5.016, 5.669, 6.108], [3.93, 6.607, 8.583], [6.514, 8.717, 11.082], [1.246, 7.34, 9.474], [0.52, 3.368, 12.1], [9.648, 1.973, 6.424], [4.716, 5.544, 7.686], [3.268, 10.001, 11.299], [10.43, 6.488, 9.141], [6.643, 5.344, 6.024], [5.637, 10.237, 8.947], [2.336, 6.854, 8.341], [2.965, 3.714, 7.567], [6.07, 1.26, 8.578], [6.469, 3.376, 12.62], [5.3, 7.972, 13.653], [10.417, 3.417, 6.634], [4.815, 8.59, 6.628], [0.625, 9.188, 14.298], [9.85, 0.458, 8.667], [9.154, 9.409, 10.614], [0.77, 0.49, 10.93], [2.642, 1.918, 12.294], [1.962, 7.06, 10.953], [3.967, 4.629, 5.361], [7.546, 1.38, 7.931], [0.984, 8.976, 9.233], [6.266, 0.285, 13.331], [3.644, 0.997, 6.843], [3.87, 9.921, 6.412], [9.304, 4.615, 6.404], [2.899, 4.765, 11.983], [1.226, 3.705, 5.652], [8.998, 5.84, 9.69], [6.481, 3.098, 14.266], [8.76, 9.914, 6.585], [3.258, 1.998, 5.596], [10.426, 10.071, 9.878], [4.732, 7.843, 15.146], [6.148, 2.38, 9.85], [7.937, 3.456, 14.973], [1.438, 10.271, 13.334], [2.073, 2.758, 8.519], [10.277, 4.761, 16.887], [3.152, 8.955, 20.818], [8.551, 3.428, 16.926], [8.572, 10.313, 18.419], [1.4, 7.841, 21.103], [1.375, 4.992, 18.847], [1.413, 7.515, 18.938], [4.813, 2.259, 18.875], [8.285, 8.395, 15.384], [8.171, 5.018, 18.152], [6.632, 2.518, 17.128], [3.038, 2.231, 16.926], [3.155, 0.835, 18.418], [3.106, 6.124, 18.522], [4.846, 10.241, 18.73], [10.151, 10.428, 22.206], [8.399, 4.025, 22.632], [4.898, 4.025, 22.639], [2.977, 4.765, 16.853], [8.402, 1.219, 22.581], [1.403, 9.279, 22.63], [4.832, 7.516, 18.986], [6.571, 7.407, 17.122], [5.003, 4.984, 18.323], [10.15, 8.955, 20.816], [8.399, 9.277, 22.632], [4.9, 6.468, 22.582], [3.152, 5.175, 22.208], [10.147, 1.178, 20.621], [3.152, 10.424, 22.208], [1.397, 6.469, 22.575], [8.466, 2.333, 18.914], [1.396, 1.221, 22.578], [10.153, 1.023, 18.554], [10.152, 6.199, 18.462], [10.231, 2.223, 16.92], [6.651, 10.426, 22.208], [3.153, 3.705, 20.817], [8.399, 2.59, 21.106], [1.748, 8.149, 14.872], [6.646, 3.706, 20.818], [3.152, 1.178, 20.626], [4.901, 9.276, 22.635], [1.385, 3.594, 17.385], [6.645, 6.429, 20.626], [3.256, 9.957, 16.741], [6.648, 8.957, 20.816], [1.412, 2.303, 18.986], [10.15, 6.427, 20.622], [8.399, 7.84, 21.106], [6.649, 5.174, 22.21], [1.443, 8.742, 17.017], [3.1, 7.455, 17.067], [8.204, 8.665, 17.264], [8.38, 7.462, 19.011], [4.885, 8.725, 17.239], [1.403, 4.027, 22.632], [3.152, 6.428, 20.624], [4.904, 1.219, 22.584], [6.547, 9.986, 16.98], [8.402, 6.466, 22.576], [4.69, 3.45, 17.004], [6.605, 6.158, 18.619], [10.151, 3.703, 20.817], [4.9, 7.838, 21.107], [1.402, 2.589, 21.104], [10.151, 5.175, 22.205], [10.131, 7.705, 17.161], [6.596, 0.972, 18.443], [0.249, 9.908, 15.715], [4.899, 2.588, 21.108], [6.649, 1.18, 20.624], [6.157, 1.474, 14.416], [3.328, 9.613, 14.714], [3.112, 6.811, 15.27], [5.24, 10.005, 10.784], [9.804, 2.873, 10.316], [3.331, 9.764, 9.143], [7.757, 10.137, 13.453], [1.282, 10.281, 18.396], [6.434, 6.867, 11.414], [5.323, 3.845, 15.142], [9.252, 3.92, 12.201], [9.805, 1.192, 12.816]]}, "structure_after_r2SCAN": {"cell_angstrom": [10.5, 10.5, 28.0], "elements": "O Si O Si O O O Si O O Si Si O O Si Si O Si O Si O O O O O O Si O O Si Si O Si O O O O O O O O O Si O Si Si Si Si O O O O O O O O Si Si O O O O Si Si O O Si O O O O Si O O Hf O Hf O O O O O O O Hf Hf O Hf O O O O O O O O O O O Hf O Hf O O O Hf Hf O Hf O Hf O O O O Hf O O O O O Hf Hf Hf O Hf O Hf O O O O O Hf Hf O Hf Hf Hf O Hf O Hf O O Li Li Li Li Na O O Li O Li Na", "tags": "100110101110011100010110001110011100100000011001011110001000101100111110121121111111111222122111222222212111222122212121222111112221211222211122111111111111", "positions_angstrom": [[6.064, 0.653, 11.77], [8.084, 5.656, 6.788], [2.458, 1.23, 7.985], [2.058, 0.199, 11.939], [4.195, 6.122, 10.115], [4.621, 7.228, 5.694], [2.26, 2.925, 10.077], [8.967, 0.831, 7.373], [4.174, 6.772, 12.552], [5.005, 9.273, 13.369], [1.933, 3.138, 11.691], [7.81, 8.662, 6.99], [7.625, 8.585, 8.623], [8.256, 6.924, 10.59], [3.199, 6.071, 11.422], [7.793, 8.468, 10.201], [8.011, 5.58, 8.417], [2.859, 3.557, 5.956], [8.404, 7.239, 6.462], [8.083, 8.242, 13.679], [5.014, 1.647, 7.431], [9.671, 8.243, 13.204], [8.308, 2.095, 11.444], [6.356, 9.006, 6.358], [0.539, 3.223, 8.153], [4.599, 8.04, 8.157], [6.726, 2.115, 11.35], [9.211, 4.501, 10.498], [6.758, 7.257, 13.232], [5.016, 5.669, 6.108], [3.93, 6.607, 8.583], [6.469, 8.572, 11.037], [1.238, 7.331, 9.457], [0.419, 3.174, 12.101], [9.648, 1.973, 6.424], [4.716, 5.544, 7.686], [3.197, 9.878, 11.253], [10.43, 6.488, 9.141], [6.643, 5.344, 6.024], [5.637, 10.237, 8.947], [2.336, 6.854, 8.341], [2.965, 3.714, 7.567], [6.07, 1.26, 8.578], [6.187, 3.105, 12.603], [5.173, 7.647, 13.531], [10.417, 3.417, 6.634], [4.815, 8.59, 6.628], [0.483, 8.738, 14.1], [9.85, 0.458, 8.667], [9.111, 9.38, 10.601], [0.697, 0.411, 10.964], [2.525, 1.733, 12.363], [1.895, 6.954, 10.931], [3.967, 4.629, 5.361], [7.546, 1.38, 7.931], [0.984, 8.976, 9.233], [6.143, -0.074, 13.196], [3.644, 0.997, 6.843], [3.87, 9.921, 6.412], [9.304, 4.615, 6.404], [2.771, 4.591, 11.955], [1.226, 3.705, 5.652], [9.02, 5.797, 9.68], [6.195, 2.69, 14.199], [8.76, 9.914, 6.585], [3.258, 1.998, 5.596], [10.386, 10.032, 9.864], [4.543, 7.437, 14.986], [6.086, 2.337, 9.861], [7.656, 2.951, 14.898], [1.34, 9.924, 13.282], [2.073, 2.758, 8.519], [9.953, 3.934, 16.71], [2.811, 8.031, 20.602], [8.234, 2.615, 16.796], [8.258, 9.44, 18.222], [1.059, 6.917, 20.887], [1.044, 4.127, 18.655], [1.11, 6.641, 18.702], [4.484, 1.397, 18.685], [8.16, 7.839, 15.188], [7.857, 4.166, 18.028], [6.306, 1.689, 16.941], [2.726, 1.381, 16.729], [2.825, -0.012, 18.224], [2.772, 5.284, 18.273], [4.535, 9.398, 18.56], [9.81, 9.504, 21.99], [8.058, 3.102, 22.416], [4.557, 3.101, 22.424], [2.65, 3.9, 16.703], [8.061, 0.296, 22.365], [1.061, 8.356, 22.414], [4.502, 6.646, 18.766], [6.266, 6.571, 16.882], [4.68, 4.128, 18.169], [9.808, 8.032, 20.601], [8.058, 8.354, 22.416], [4.559, 5.544, 22.366], [2.81, 4.251, 21.992], [9.806, 0.254, 20.406], [2.811, 9.501, 21.993], [1.056, 5.546, 22.359], [8.128, 1.441, 18.721], [1.055, 0.297, 22.363], [9.843, 0.139, 18.324], [9.839, 5.352, 18.241], [9.885, 1.389, 16.73], [6.309, 9.502, 21.992], [2.812, 2.782, 20.601], [8.057, 1.666, 20.89], [1.551, 7.599, 14.573], [6.305, 2.783, 20.603], [2.811, 0.255, 20.41], [4.56, 8.353, 22.42], [1.056, 2.742, 17.192], [6.304, 5.505, 20.41], [2.946, 9.154, 16.596], [6.307, 8.033, 20.6], [1.075, 1.421, 18.775], [9.809, 5.504, 20.406], [8.058, 6.917, 20.89], [6.308, 4.251, 21.994], [1.143, 7.923, 16.777], [2.797, 6.602, 16.77], [7.881, 7.825, 17.064], [8.052, 6.6, 18.798], [4.577, 7.925, 17.066], [1.062, 3.104, 22.416], [2.81, 5.505, 20.409], [4.562, 0.296, 22.368], [6.235, 9.165, 16.794], [8.06, 5.543, 22.36], [4.363, 2.628, 16.85], [6.275, 5.318, 18.393], [9.81, 2.78, 20.601], [4.559, 6.915, 20.891], [1.061, 1.666, 20.889], [9.81, 4.252, 21.989], [9.828, 6.878, 16.94], [6.283, 0.13, 18.24], [0.068, 9.272, 15.583], [4.558, 1.665, 20.893], [6.308, 0.257, 20.408], [5.883, 1.072, 14.288], [3.122, 9.157, 14.617], [2.944, 6.317, 14.858], [5.174, 9.838, 10.687], [9.714, 2.77, 10.296], [3.259, 9.782, 9.08], [7.623, 9.787, 13.443], [0.961, 9.398, 18.217], [6.421, 6.694, 11.286], [5.031, 3.355, 15.109], [9.19, 3.802, 12.164], [9.671, 0.985, 12.759]]}, "run_times": ["melt and quench of 2 cells with the learned potential PET-MAD, 64 runs (156 atoms): 2,222 to 4,991 s each on 4 vCPUs (AMD EPYC, Intel Xeon).", "r²SCAN relaxation, 127 runs (156 atoms): 95 to 758 s each on 16 vCPUs (AMD EPYC, Intel Xeon).", "HSE06 single point, 4 runs (156 atoms): 324 to 595 s each on 16 vCPUs (AMD EPYC, Intel Xeon)."]}